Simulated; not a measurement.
{"formula": "YAlS3", "space_group": "R-3", "property": "Bader charges", "method": {"name": "r²SCAN, with Bader's analysis of the density", "program": "our DFT code", "known_error": "In our tests on over 100 crystals, our DFT code's and VASP's mean charges of an element differed by 0.01 e in the median, and by about 0.3 e at most, in perchlorates, where our DFT code's match a calculation with all the electrons."}, "notes": ["A Bader charge is not an oxidation state: in a salt it's usually smaller, and in an alloy it also counts how the atoms share the space.", "Our own script averages the atoms' charges, and gives any maximum of the density on a bond between two like atoms of a non-metal or metalloid to those atoms.", "The remaining notes are on the crystal's structure and ground state.", "The gap in r²SCAN is typically 20 to 30% too narrow, by our tests."], "caution": "The crystal's structure or ground state is in some doubt; see the notes after the results.", "values": {"mean_charges_e": {"Y": 2.04, "Al": 2.36, "S": -1.47}, "mean_basin_volumes_Å3": {"Y": 14.5, "Al": 4.9, "S": 28.7}}, "structure": {"cell": {"a": 6.448, "c": 17.597}, "sites": [["Y", "6c", 0, 0, 0.1453], ["Al", "6c", 0, 0, 0.3419], ["S", "18f", 0.0137, 0.3778, 0.9236]], "relaxed_in": "r²SCAN", "starting_structure": "a calculated one from the Alexandria database"}, "ground_state": {"method": "r²SCAN", "program": "our DFT code", "energy_above_hull_meV_per_atom": 108, "magnetic_order": "none"}, "notes_on_the_results": {"notes": ["The remaining notes are on the crystal's structure and ground state.", "Another structure of this formula, one from Alexandria in space group Ama2, lies 70 meV per atom below the crystal."]}, "run_times": {"this_property": ["Our DFT code, r²SCAN single point with Bader charges (10 atoms, 6×6×6 k-mesh): 19 s on 4 vCPUs (Intel Xeon)."]}}